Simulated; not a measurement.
{"formula": "Li2WO3(TeO3)", "space_group": "P2_1/c", "property": "electronic permittivity and Born charges", "method": {"name": "HSE06 perturbation theory, with the ions held, on the structure from r²SCAN", "program": "dft", "known_error": "In our tests of HSE06 on 19 crystals without moments, the electronic permittivity was typically 2% from the measured one, and at worst 35% too low."}, "notes": ["The indices and the reflectance, at normal incidence, hold well below the gap and above the vibrations, and the polarisability is by Clausius and Mossotti's relation. A single permittivity is a mean over directions, and the single index and the reflectance follow from the mean electronic permittivity. The principal indices are listed lowest first, and the birefringence is their spread.", "Tensors have x along a and y in the plane of a and b, and a Born tensor is that of the atom at its site's listed position, with a row for each direction of the field. An element's sites are numbered in the structure's order.", "The structure's stability wasn't tested in HSE06.", "The values leave out spin–orbit coupling.", "The remaining notes are on the crystal's structure and ground state.", "In a wide-gap oxide of Ti, V, Nb, Ta, Mo or W, the gap in r²SCAN is typically 0 to 15% below the measured edge of absorption, by our tests.", "With spin–orbit coupling a gap in r²SCAN is usually too narrow, so it needn't be nearer the real one than the gap without."], "caution": "The crystal's structure or ground state is in some doubt; see the notes after the results.", "values": {"electronic_permittivity": 3.67, "refractive_index": 1.92, "principal_refractive_indices": [1.836, 1.892, 2.015], "birefringence": 0.179, "reflectance_below_the_gap": 0.099, "electronic_polarisability_Å3_per_formula_unit": 13.7, "electronic_permittivity_tensor": [[4.06, 0, -0.01], [0, 3.37, 0], [-0.01, 0, 3.58]], "born_charges_e": [{"site": "Li1", "mean": 1.3, "tensor": [[1.21, 0.19, -0.08], [-0.14, 1.34, -0.02], [0.12, -0.02, 1.35]]}, {"site": "Li2", "mean": 1.21, "tensor": [[1.21, -0.28, -0.13], [0.06, 1.2, -0.16], [-0.05, -0.02, 1.22]]}, {"site": "W", "mean": 5.25, "tensor": [[6.38, 0.03, 0.15], [-0.42, 4.36, 0.15], [-0.18, -0.42, 5.02]]}, {"site": "Te", "mean": 3.97, "tensor": [[4.73, 0.18, -0.08], [0.15, 3.51, 1.14], [0.09, 1.8, 3.67]]}, {"site": "O1", "mean": -2.08, "tensor": [[-3.59, -0.07, -0.15], [-0.02, -1.43, 0.41], [-0.26, 0.07, -1.21]]}, {"site": "O2", "mean": -2.24, "tensor": [[-3.15, 0.61, 1.01], [0.66, -1.39, -0.06], [0.85, 0.2, -2.17]]}, {"site": "O3", "mean": -1.87, "tensor": [[-2.44, 0.04, -0.94], [0.19, -1.67, 0.15], [-0.63, 0.14, -1.49]]}, {"site": "O4", "mean": -1.85, "tensor": [[-1.56, 0.84, -0.37], [0.97, -2.72, 0.77], [-0.35, 0.67, -1.27]]}, {"site": "O5", "mean": -1.66, "tensor": [[-1.39, -0.22, 0.52], [-0.15, -0.91, -0.18], [0.39, 0.12, -2.67]]}, {"site": "O6", "mean": -2.05, "tensor": [[-1.39, 0.5, 0.08], [0.31, -2.3, 0.61], [0.01, 1.31, -2.47]]}]}, "structure": {"cell": {"a": 5.39, "b": 12.977, "c": 8.507, "beta": 124.83}, "sites": [["Li", "4e", 0.0423, 0.0674, 0.2391], ["Li", "4e", 0.262, 0.1449, 0.0192], ["W", "4e", 0.4756, 0.0926, 0.7567], ["Te", "4e", 0.1805, 0.7041, 0.932], ["O", "4e", 0.1582, 0.0564, 0.7629], ["O", "4e", 0.1928, 0.6924, 0.7092], ["O", "4e", 0.2214, 0.2486, 0.6917], ["O", "4e", 0.3058, 0.0211, 0.1622], ["O", "4e", 0.314, 0.0928, 0.5087], ["O", "4e", 0.3299, 0.6569, 0.4678]], "relaxed_in": "r²SCAN", "starting_structure": "a measured one from the Crystallography Open Database"}, "ground_state": {"method": "r²SCAN", "program": "dft", "energy_above_hull_meV_per_atom": 0, "magnetic_order": "none"}, "notes_on_the_results": {"notes": ["The remaining notes are on the crystal's structure and ground state.", "The ground state's band edges weren't searched for again with spin–orbit coupling, so its gap with that may be too wide."]}, "run_times": {"this_property": ["HSE06 single point (40 atoms, 6 k-points): 41 s on 16 vCPUs (Intel Xeon).", "HSE06 DFPT permittivity and Born charges with their ground state (40 atoms, 6 k-points, further k-points of its own for the field's response): 6.1 min on 16 vCPUs (Intel Xeon).", "Together these used 1.8 vCPU-hours."]}}